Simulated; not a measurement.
{"formula": "NH4AmHP3O10", "space_group": "P-1", "property": "relaxed structure and formation energy", "method": {"name": "r²SCAN+rVV10", "program": "dft", "known_error": "On compounds of Pa to Cm in our tests, with or without rVV10, it missed over 50 measured formation enthalpies by 0.07 to 0.08 eV per atom and 147 volumes by 2.2% on average."}, "notes": ["DFT took every step of the relaxation. No distortion of lower symmetry was looked for, except any that an order of spins or orbitals brings, so the crystal may be unstable against one.", "The values with spin–orbit coupling rest on a further run, with no atom moved and the spins started along c. All the others leave it out. With Pa to Cm we haven't tested the coupling's effect on the formation energy against measurement, and it can differ much between functionals and between programs.", "The hull is built from a list of measured and predicted phases of these elements, in the same method. Most of those were relaxed by a learned potential and then loosely by DFT, which in a few left the potential's cell as it was.", "In our tests the cohesive energies of Th to Cm missed by up to 1 eV per atom.", "The density takes Am's mass number as 243.", "The formation energy leaves out zero-point energy, which matters with so much hydrogen, and in our tests those of compounds rich in N–H bonds lay 0.06 to 0.19 eV per atom below their measured enthalpies.", "A label such as H1 counts that element's sites, in the structure's order.", "Our list of phases has no other structure of this formula, so none was compared.", "Nearly all the compounds of Am from which the hull is built are copies of like elements' compounds, so a missing competing phase is likelier than usual.", "A partly filled 5f shell has several states in r²SCAN, and a calculation can end in one that is up to 0.1 eV per atom above the lowest, with another gap and another ranking of the magnetic orders. In our tests against measurement, r²SCAN bound trivalent americium too weakly, by about 0.8 eV for each Am atom, and tetravalent by 0.4. So it can make americium divalent where it really isn't.", "The moments on americium are the spins alone, without the orbital moment. In trivalent americium, the usual kind, the orbital moment cancels the spin, so americium may really have no moment.", "Americium has no stable isotope, so this crystal is radioactive.", "Its two gaps alone don't show whether spin–orbit coupling has inverted the bands.", "With spin–orbit coupling a gap in r²SCAN+rVV10 is usually too narrow, unless the bands are inverted, so it needn't be nearer the real one than the gap without.", "r²SCAN+rVV10 can choose the wrong magnetic order, or give one to a crystal that really has none."], "caution": "Some of these results are doubtful; see the notes after them.", "values": {"formation_energy_eV_per_atom": -2.014, "energy_above_hull_meV_per_atom": 0, "cohesive_energy_eV_per_atom": 4.93, "band_gap_eV": 0.73, "gap_is_direct": true, "least_direct_gap_eV": 0.73, "density_g_per_cm3": 4.01, "volume_Å3_per_atom": 10.66, "magnetic_order": "ferromagnetic", "kind_of_order_is_decided_in_this_method": false, "net_moment_μB_per_formula_unit": 6.0, "formation_energy_with_spin_orbit_eV_per_atom": -2.02, "band_gap_with_spin_orbit_eV": 0.41, "dimensions_of_bonding": 2, "is_polar": false, "nearest_neighbours_Å": {"H–O": 1.01, "N–H": 1.02, "P–O": 1.49, "Am–O": 2.37}, "neighbours": {"N": "4 H (2 at 1.02, 1 at 1.03 and 1 at 1.04 Å)", "H1, H2 and H3": "1 N at 1.02 to 1.03 Å, facing 1 O at 2.07 to 2.18 Å (N–H···O 131 to 156°)", "H4": "1 O at 1.01 Å, facing 1 O at 1.55 Å (O–H···O 171°)", "H5": "1 N at 1.04 Å, facing 1 O at 1.73 Å (N–H···O 170°)", "Am": "8 O at 2.37 to 2.60 Å", "P1, P2 and P3": "4 O at 1.49 to 1.63 Å", "O1, O3, O4 and O9": "1 P at 1.49 to 1.50 Å and 1 Am at 2.37 to 2.42 Å", "O2 and O10": "1 P at 1.52 to 1.54 Å and 2 Am at 2.43 to 2.60 Å", "O5": "1 H at 1.01 Å and 1 P at 1.56 Å", "O6 and O7": "2 P at 1.59 to 1.63 Å (127 to 136° apart)", "O8": "1 P at 1.50 Å"}, "lowest_mixture_of_other_formulas": [{"formula": "(NH4)4P4O12", "space_group": "Cmce", "share_of_atoms": 0.386, "formation_energy_eV_per_atom": -1.334, "structure_is_from": "the Materials Project"}, {"formula": "AmHP4O12", "space_group": "P-1", "share_of_atoms": 0.257, "formation_energy_eV_per_atom": -2.438, "structure_is_by_analogy": true}, {"formula": "AmPO4", "space_group": "P2_1/c", "share_of_atoms": 0.214, "formation_energy_eV_per_atom": -3.059, "structure_is_by_analogy": true}, {"formula": "NH4(H3PO4)(H2PO4)", "space_group": "P2_1/c", "share_of_atoms": 0.143, "formation_energy_eV_per_atom": -1.438, "structure_is_from": "the Materials Project"}], "energy_above_that_mixture_meV_per_atom": -12}, "structure": {"cell": {"a": 7.028, "b": 7.741, "c": 8.561, "alpha": 73.01, "beta": 73.48, "gamma": 82.6}, "sites": [["N", "2i", 0.1998, 0.2166, 0.0289], ["H", "2i", 0.1098, 0.247, 0.9484], ["H", "2i", 0.1522, 0.1048, 0.1263], ["H", "2i", 0.1929, 0.3206, 0.0823], ["H", "2i", 0.3097, 0.6896, 0.0788], ["H", "2i", 0.3455, 0.1978, 0.9608], ["Am", "2i", 0.2283, 0.1308, 0.5094], ["P", "2i", 0.143, 0.537, 0.6401], ["P", "2i", 0.3249, 0.8058, 0.338], ["P", "2i", 0.3283, 0.7225, 0.8143], ["O", "2i", 0.0429, 0.3467, 0.3327], ["O", "2i", 0.1329, 0.9262, 0.3624], ["O", "2i", 0.1258, 0.3373, 0.6787], ["O", "2i", 0.2011, 0.8879, 0.7573], ["O", "2i", 0.2523, 0.6351, 0.0089], ["O", "2i", 0.271, 0.6002, 0.4484], ["O", "2i", 0.2826, 0.5602, 0.7488], ["O", "2i", 0.4112, 0.7944, 0.1599], ["O", "2i", 0.4518, 0.2574, 0.2414], ["O", "2i", 0.4608, 0.8669, 0.42]], "relaxed_in": "r²SCAN+rVV10", "before_relaxation": {"source": "a guess, made by putting other elements into another crystal's structure, with its cell estimated from like compounds, by learned potentials and a fit to DFT's volumes", "space_group": "P-1", "cell": {"a": 7.004, "b": 7.768, "c": 8.67, "alpha": 73.53, "beta": 73.86, "gamma": 82.11}, "sites": [["N", "2i", 0.1986, 0.2109, 0.0316], ["H", "2i", 0.1274, 0.2269, 0.9397], ["H", "2i", 0.1387, 0.1108, 0.1339], ["H", "2i", 0.1799, 0.3265, 0.0699], ["H", "2i", 0.3104, 0.6985, 0.0724], ["H", "2i", 0.3493, 0.1864, 0.9816], ["Am", "2i", 0.2295, 0.1298, 0.5075], ["P", "2i", 0.1497, 0.5374, 0.6344], ["P", "2i", 0.3263, 0.8074, 0.3402], ["P", "2i", 0.3315, 0.7279, 0.8078], ["O", "2i", 0.0407, 0.35, 0.3411], ["O", "2i", 0.1306, 0.925, 0.3705], ["O", "2i", 0.1416, 0.3372, 0.6713], ["O", "2i", 0.2033, 0.8937, 0.7523], ["O", "2i", 0.2581, 0.6432, 0.0001], ["O", "2i", 0.2809, 0.6017, 0.4472], ["O", "2i", 0.2823, 0.5639, 0.7472], ["O", "2i", 0.4076, 0.7968, 0.1631], ["O", "2i", 0.4475, 0.2558, 0.2482], ["O", "2i", 0.4633, 0.8721, 0.419]]}}, "notes_on_the_results": {"notes": ["Another state ties with parallel spins, which are shown by convention.", "The lowest orders that were compared lie within 1 meV per magnetic atom of each other, so in this method the crystal would order only below about 10 K, if at all, unless other pairs of spins couple more strongly.", "Through its 8 O, Am shares edges with 2 Am and 1 P, and corners with 6 P. Through its 4 O, P1 shares corners with 2 Am and 2 P (P–O–P 127 to 136°). Through its 4 O, P2 shares an edge with 1 Am, and corners with 2 Am and 1 P (P–O–P 127°). Through its 4 O, P3 shares corners with 2 Am and 1 P (P–O–P 136°). That count leaves out N.", "The strongest bonds, judged by their lengths, form layers and separate NH₄ groups, and the shortest contact between those is H–O at 1.55 Å. That joins two of one kind of part, and not parts of different kinds. Between atoms other than H it is O–O at 2.56 Å.", "The formation energy is relative to N₂ molecules, H₂ molecules, double hcp Am (antiferromagnetic in r²SCAN+rVV10, unlike the real metal), black P (measured enthalpies usually start from red P or else from white P, which lies higher) and O₂ molecules.", "The relaxed crystal is itself among the listed phases, one built by analogy with a form of NH₅SmP₃O₁₀.", "The magnetic order is undecided, since the lowest states are too close to rank with confidence.", "The gap depends on the order: in r²SCAN+rVV10 and on the same k-points, another state, with opposed spins and no net moment, has a gap that is 0.06 eV wider.", "The band gap is direct, at the zone-boundary point k = (0, 0.5, 0). Both edges of the gap belong to the majority spin. The valence bands are as high at a point near k = (0.25, −0.04, 0.15), to within 0.01 eV. The conduction bands are as low at the zone-boundary point k = (0, 0.5, 0.5), to within 0.01 eV. r²SCAN puts the filled 5f levels of americium too high and the empty ones too low, so the real gap may be much wider than r²SCAN's, as it was by 1.5 to 2 eV in our tests of three dioxides. Here k is in the reciprocal axes of the conventional cell."]}, "run_times": {"relaxation_and_ground_state": ["r²SCAN+rVV10 single point, 22 runs (spin-polarised): from 47 s (40 atoms, 45 k-points, light settings) to 5.3 min (80 atoms, 24 k-points, light settings) on 16 vCPUs, summing to 57 min.", "r²SCAN+rVV10 relaxation, 4 runs (spin-polarised): from 5.5 min (40 atoms, 96 k-points, 2 steps) to 35 min (80 atoms, 48 k-points, 6 steps) on 16 vCPUs (Intel Xeon), summing to 69 min.", "r²SCAN+rVV10 single point with band energies, 3 runs (40 atoms, spin-polarised): from 2.0 min (36 k-points, bands at 18 k-points) to 6.0 min (96 k-points, bands at 197 k-points) on 16 vCPUs (Intel Xeon), summing to 12 min.", "r²SCAN+rVV10+SOC single point with band energies, 2 runs (40 atoms, 36 k-points): 6.8 min (bands at 18 k-points) and 75 min (with a search for the band edges over many further k-points) on 16 vCPUs.", "Together these used 59 vCPU-hours."]}}